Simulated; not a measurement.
{"formula": "Sc4Zn3Si", "space_group": "R-3m", "property": "plasma frequency and Fermi velocity", "method": {"name": "r²SCAN", "program": "The DFT code and BoltzTraP2 26.3.1", "known_error": "In our tests on 28 metals, its plasma frequencies missed the measured ones by 13% in the median and were mostly too high, most of all in the magnets Fe and FeSn, at 1.7 and 2.6 times the measured."}, "notes": ["BoltzTraP2 interpolated the bands from 8570 irreducible k-points. The sums over the Fermi surface are at 300 K, without spin–orbit coupling. The plasma frequency is Drude's, unscreened. All electrons are taken to have one mean free path λ, which isn't calculated. Correlations that make electrons heavier are left out."], "structure": {"cell": {"a": 4.674, "c": 22.975}, "sites": [["Sc", "6c", 0, 0, 0.1266], ["Sc", "6c", 0, 0, 0.3772], ["Zn", "3a", 0, 0, 0], ["Zn", "6c", 0, 0, 0.2564], ["Si", "3b", 0, 0, 0.5]], "relaxed_in": "r²SCAN", "starting_structure": "a calculated one from the Alexandria database"}, "values": {"plasma_frequency_eV": 2.98, "rms_fermi_velocity_1e5_m_per_s": 3.05, "resistivity_times_mean_free_path_1e-16_ohm_m2": 19.3, "lowest_plasma_frequency_eV": 2.98, "highest_plasma_frequency_eV": 2.99, "resistivity_times_mean_free_path_along_best_axis_1e-16_ohm_m2": 18.9, "resistivity_times_mean_free_path_along_worst_axis_1e-16_ohm_m2": 20.0}, "ground_state": {"method": "r²SCAN", "program": "dft", "energy_above_hull_meV_per_atom": 59, "magnetic_order": "none"}, "notes_on_the_results": {"notes": ["The plasma frequency is 2.99 eV in the ab plane and 2.98 along c, with a root mean square of 2.98. On their own k-mesh, these sums have 0.66 states per eV and atom at the Fermi level.", "The resistivity times λ is 18.9 × 10⁻¹⁶ Ω m² in the ab plane and 20.0 along c, with a harmonic mean of 19.3."]}, "run_times": {"this_property": ["r²SCAN single point with band energies, 2 runs (8 atoms, 338 k-points): 14 s (bands at 58 k-points) and 18 s (bands at 144 k-points) on 4 vCPUs (AMD EPYC).", "r²SCAN single point with band energies, 11 runs (8 atoms, 338 k-points): from 11 s (bands at 396 k-points) to 42 s (bands at 2,891 k-points) on 16 vCPUs (AMD EPYC), summing to 3.9 min.", "BoltzTraP2, band interpolation and Boltzmann transport, 5 runs (8 atoms, 5 bands): from 4 s (144 irreducible k-points) to 44 s (2,891 irreducible k-points) on 4 vCPUs, summing to 64 s.", "BoltzTraP2, band interpolation and Boltzmann transport (8 atoms, 5 bands, 8,570 irreducible k-points): 4.3 min on 32 vCPUs (Intel Xeon).", "Together these used 3.4 vCPU-hours."]}}